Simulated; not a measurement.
{"formula": "ZrAu2Zn3", "space_group": "P6/mmm", "property": "Mössbauer parameters", "of": {"nucleus": "197Au"}, "method": {"name": "r²SCAN", "program": "dft", "known_error": "Those of linear gold(I) were 11 to 38% too small, and those of square-planar gold(III) up to 1.9 mm/s off, most of all where the measured one is near zero."}, "notes": ["Spin–orbit coupling is left out, which can move the gradients at and beside Au. In our tests it moved some heavy elements' by next to nothing, and Bi's in Bi₂Se₃ by over half.", "The line was fitted to shifts from −1.47 to +2.45 mm/s, so one outside that range may be further off."], "values": {"sites": {"Au": {"isomer_shift_mm_per_s": null, "quadrupole_splitting_mm_per_s": -1.11, "Vzz_1e21_V_per_m2": -10.4, "asymmetry": 0, "Vzz_axis": "along c"}}}, "structure": {"cell": {"a": 5.136, "c": 4.42}, "sites": [["Zr", "1a", 0, 0, 0], ["Au", "2c", "1/3", "2/3", 0], ["Zn", "3g", 0.5, 0, 0.5]], "relaxed_in": "r²SCAN", "starting_structure": "a calculated one from the Alexandria database"}, "ground_state": {"method": "r²SCAN", "program": "dft", "energy_above_hull_meV_per_atom": 35, "magnetic_order": "none"}, "notes_on_the_results": {"notes": ["The parameters are for atoms at rest. Velocities are for the γ ray of 77.3 keV. The splitting has the sign of eQVzz, for the ground level's tabulated quadrupole moment Q of +547 mb (Stone, IAEA, INDC(NDS)-0833, 2021).", "At Au the isomer shift comes out as +3.03 mm/s.", "By Löwdin's projections in the DFT code, Au's d orbitals hold 9.66 electrons, and dxy + dx²−y² − (dxz + dyz)/2 − dz² is −0.05, with z along the axis of Vzz. These counts move charge from anions to cations, so they compare only between sites with like neighbours, and to about 0.03 electron. A positive imbalance makes Vzz more positive, but uneven p orbitals, which aren't counted, often outweigh it.", "The isomer shift is against a source in Pt, from the density at the nucleus by a straight line that is fitted to the measured shifts of 12 sites. It misses those by nearly a fifth of their range, so the shift isn't given as a value."]}, "run_times": {"this_property": ["r²SCAN single point with electric field gradients (6 atoms, 4,864 k-points): 37 s on 4 vCPUs (Intel Xeon).", "r²SCAN single point with electric field gradients on a coarser k-mesh as a check (6 atoms, 2,205 k-points): 14 s on 4 vCPUs (Intel Xeon).", "r²SCAN single point (6 atoms, 1,100 k-points): 15 s on 4 vCPUs (AMD EPYC).", "Together these used 4.4 vCPU-minutes."]}}